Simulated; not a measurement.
{"material": "amorphous Ge₄₂Te₃₀S₂₈", "family": "selector and phase-change alloys", "design": {"base": "Ge", "second": "Te", "second_percent": 30, "third": "S", "third_percent": 28, "fourth": null, "fourth_percent": 0}, "nominal_atomic_percent": {"Ge": 42.0, "S": 28.0, "Te": 30.0}, "method": "One cell of this glass, which learned potentials quenched from the melt and DFT then relaxed. One cell's values scatter about the glass's. The melts were cooled under a load, which was chosen to bring six trial glasses near their measured densities. So fast a quench leaves more disorder than a real glass has, and the composition may really crystallise or unmix. VASP then calculated the cells in r²SCAN+rVV10 at one k-point, without spin. A cell counts as relaxed if no force is over 0.15 eV/Å. A learned potential proposes how the ions follow a strain or a field, and directions in which it slides are pinned. That can leave one cell's modulus a fifth too high. The moduli are Voigt's averages, an upper bound. Neighbours are counted within 0.4 Å of the sum of their covalent radii but not across four-membered rings, and their means are over the atoms. The mean bond length averages each kind of bond's median. The formation energy is from the elements' crystals and molecules, whose runs had their own cutoff and k-meshes, with no correction. The electrons' responses are plain r²SCAN's. The spectrum is of independent electrons on a finer mesh, with the empty bands raised by HSE06's shift. Tauc's line is fitted where α is 100,000 to 400,000 per cm. The index is at 1550 nm, from that spectrum alone. The index leaves out the defects' absorption, below the Tauc gap or under 0.25 eV in r²SCAN. A nearly gapless cell's index can be a fifth from the others'.", "check_against_measurements": {"summary": "Against measurements on chalcogenide films and glasses, this method's mean error, and its root-mean-square error in a change, were: density 3% low and 4% (32 cases, and 1 with no value); Young's modulus 14% low and 20% (32 cases); index 7% high and 11% (18 cases); dielectric constant κ 4% high and 24% (8 cases, and 2 with no value); Tauc gap 22% low and 29% (27 cases). Over amorphous materials of all sorts, they were 1% high and 2% for 50 bond lengths, and 1% high and 13% for 53 coordination numbers. Between like materials the Tauc gap did no better than predicting no change. There were too few cases to judge dielectric constant κ. No formation energy or thermal conductivity was compared.", "properties": {"density": {"bar": "met", "least_change_taken_as_resolved": "10%"}, "Young's modulus": {"bar": "missed, with an error in a change of 20%, against a bar of 13% and 44% for predicting no change", "least_change_taken_as_resolved": "22%"}, "refractive index": {"bar": "missed, with an error in a change of 11%, against a bar of 3.5% and 22% for predicting no change", "least_change_taken_as_resolved": "13%"}, "mean bond length": {"bar": "missed, with an error in a change of 2.7% among films, against a bar of 2% and 22% for predicting no change", "least_change_taken_as_resolved": "4%"}, "mean coordination number": {"bar": "missed, with an error in a change of 13% (15% among films), against a bar of 10% and 69% for predicting no change", "least_change_taken_as_resolved": "17%"}}, "failed": {"Tauc gap, between like materials": "an error in a change of 29%, against a bar of 9% and 24% for predicting no change"}}, "atoms_in_the_cell": {"Ge": 42, "S": 28, "Te": 30}, "density_g_per_cm3": 4.483, "youngs_modulus_gpa": 27.62, "mean_coordination": 2.88, "mean_bond_length_angstrom": 2.492, "formation_energy_ev_per_atom": -0.072, "static_dielectric_constant": 18.391, "refractive_index": 3.65, "tauc_gap_ev": 0.57, "bulk_modulus_gpa": 21.461, "shear_modulus_gpa": 10.743, "electronic_dielectric_constant": 11.115, "hse06_gap_between_levels_at_gamma_ev": 0.692, "failures": [], "structure_from_the_learned_potential": {"cubic_cell_side_angstrom": 14.206, "positions_angstrom": {"Ge": [[11.205, 3.457, 13.526], [5.314, 10.201, 10.011], [3.686, 2.368, 0.564], [13.804, 12.014, 1.95], [10.595, 10.169, 1.335], [11.357, 10.313, 5.308], [11.058, 1.746, 11.394], [1.392, 9.472, 4.898], [7.752, 7.35, 6.412], [4.307, 13.335, 12.87], [7.733, 3.646, 10.405], [3.074, 12.792, 9.722], [9.029, 8.217, 1.997], [0.917, 1.121, 8.699], [4.89, 5.455, 10.297], [8.177, 10.32, 8.172], [2.45, 4.545, 7.859], [9.316, 12.644, 5.489], [0.185, 4.324, 0.648], [3.389, 6.729, 6.864], [8.15, 2.152, 6.334], [11.772, 8.069, 10.068], [5.043, 7.221, 14.172], [0.542, 1.578, 1.898], [11.216, 9.915, 13.096], [6.326, 0.242, 3.427], [0.126, 4.911, 8.723], [1.15, 12.194, 7.01], [14.077, 11.997, 13.714], [10.51, 9.666, 7.634], [10.435, 13.229, 13.238], [2.224, 11.899, 13.032], [9.245, 4.922, 1.7], [8.12, 13.783, 9.922], [5.508, 3.878, 3.58], [7.236, 3.089, 12.854], [3.354, 8.414, 12.628], [2.642, 6.099, 2.524], [1.438, 11.603, 3.605], [7.545, 5.355, 3.52], [5.232, 10.471, 1.596], [10.324, 1.986, 7.732]], "S": [[0.762, 13.162, 5.067], [13.457, 9.988, 12.94], [3.329, 12.484, 7.535], [3.255, 4.17, 3.535], [7.554, 7.64, 3.769], [4.607, 7.105, 2.214], [4.21, 1.333, 12.74], [6.614, 9.206, 7.028], [5.085, 12.825, 10.734], [10.017, 11.447, 11.985], [11.895, 10.195, 9.344], [1.791, 5.869, 0.451], [5.232, 9.652, 12.232], [0.705, 2.34, 13.962], [9.151, 0.727, 12.524], [12.56, 10.192, 2.486], [7.024, 5.657, 9.68], [11.444, 12.539, 6.055], [3.735, 3.703, 9.532], [2.382, 0.604, 10.296], [12.708, 5.205, 13.748], [10.623, 6.659, 2.117], [7.613, 10.116, 10.282], [0.443, 10.047, 6.914], [10.758, 7.986, 12.108], [9.14, 10.697, 4.448], [0.056, 3.626, 2.781], [14.006, 13.384, 8.345]], "Te": [[4.086, 11.755, 3.854], [6.114, 12.67, 0.323], [5.478, 1.993, 5.402], [0.623, 7.153, 3.934], [9.668, 12.573, 1.449], [10.162, 7.149, 8.224], [12.737, 4.909, 6.642], [9.011, 0.64, 4.139], [12.719, 0.117, 2.571], [10.288, 3.842, 9.74], [6.336, 2.288, 1.602], [13.88, 2.835, 10.246], [7.459, 8.415, 14.091], [7.409, 12.719, 7.326], [10.708, 14.081, 9.161], [1.764, 10.802, 10.708], [5.023, 4.787, 12.895], [10.592, 2.743, 1.822], [12.866, 14.039, 12.71], [2.795, 0.365, 2.166], [1.967, 2.268, 6.593], [3.923, 9.244, 5.252], [0.025, 7.097, 10.128], [2.692, 10.012, 0.591], [3.706, 7.558, 9.434], [12.56, 2.221, 6.355], [9.023, 5.108, 13.271], [6.76, 1.749, 8.94], [5.7, 5.615, 6.353], [9.158, 4.474, 5.37]]}}, "structure_relaxed_by_dft": {"cubic_cell_side_angstrom": 14.228, "positions_angstrom": {"Ge": [[11.423, 3.43, 13.324], [5.377, 10.298, 10.024], [3.899, 2.503, 0.629], [13.829, 12.098, 1.961], [10.659, 10.166, 1.401], [11.268, 10.067, 5.27], [10.939, 1.443, 11.124], [1.466, 9.579, 4.973], [7.952, 7.326, 6.299], [4.353, 13.443, 12.945], [7.641, 3.549, 10.341], [3.05, 12.825, 9.814], [9.078, 8.184, 2.0], [0.87, 1.099, 8.815], [4.842, 5.474, 10.425], [8.171, 10.246, 8.184], [2.433, 4.525, 7.964], [9.259, 12.509, 5.439], [0.214, 4.414, 0.681], [3.405, 6.731, 6.954], [8.148, 2.116, 6.143], [11.763, 8.021, 10.165], [5.015, 7.287, 0.047], [0.621, 1.66, 1.939], [11.308, 9.893, 13.212], [6.184, 0.391, 3.066], [0.067, 4.897, 8.753], [1.072, 12.283, 7.046], [14.093, 12.059, 13.756], [10.513, 9.595, 7.659], [10.427, 13.248, 13.259], [2.248, 11.998, 13.119], [9.386, 4.92, 1.451], [7.879, 13.703, 9.726], [5.368, 4.573, 4.292], [7.259, 2.932, 12.892], [3.329, 8.52, 12.677], [2.615, 6.244, 2.62], [1.424, 11.689, 3.667], [7.55, 5.187, 3.187], [5.377, 10.595, 1.722], [10.306, 1.855, 7.522]], "S": [[0.739, 13.284, 5.104], [13.548, 9.991, 13.038], [3.239, 12.641, 7.605], [3.229, 4.299, 3.609], [7.596, 7.521, 3.697], [4.612, 7.219, 2.327], [4.34, 1.416, 12.795], [6.62, 8.913, 7.249], [5.084, 12.896, 10.774], [10.128, 11.408, 12.052], [11.874, 10.131, 9.402], [1.801, 6.006, 0.545], [5.288, 9.599, 12.21], [0.787, 2.426, 14.033], [9.047, 0.613, 12.421], [12.627, 10.271, 2.565], [6.958, 5.629, 9.694], [11.414, 12.373, 5.89], [3.712, 3.691, 9.676], [2.248, 0.553, 10.484], [12.79, 5.303, 13.785], [10.724, 6.675, 1.969], [7.684, 10.34, 10.329], [0.411, 10.128, 6.942], [10.817, 7.955, 12.25], [8.999, 10.538, 4.471], [0.082, 3.703, 2.818], [13.927, 13.423, 8.395]], "Te": [[4.085, 11.938, 3.934], [6.263, 12.69, 0.248], [5.498, 2.097, 5.223], [0.634, 7.27, 4.091], [9.683, 12.581, 1.471], [10.136, 7.07, 8.346], [12.7, 4.877, 6.652], [8.959, 0.505, 4.085], [12.769, 0.206, 2.568], [10.198, 3.638, 9.539], [6.613, 2.518, 1.532], [13.797, 2.82, 10.28], [7.45, 8.506, 14.182], [7.25, 12.569, 7.184], [10.505, 13.911, 8.956], [1.801, 10.79, 10.807], [5.058, 4.813, 13.006], [10.671, 2.685, 1.609], [12.87, 14.087, 12.669], [2.934, 0.438, 2.22], [2.005, 2.212, 6.718], [3.997, 9.4, 5.368], [0.031, 7.092, 10.12], [2.848, 10.139, 0.679], [3.668, 7.562, 9.485], [12.63, 2.186, 6.315], [9.095, 5.004, 13.062], [6.661, 1.748, 8.683], [5.833, 5.551, 6.71], [9.187, 4.33, 5.094]]}}, "run_times": ["melt and quench on a learned NEP in LAMMPS, and an anneal on PET-MAD-S 1.6, 6 runs (100 atoms): 1,074 to 1,217 s each on 4 vCPUs (AMD EPYC).", "r²SCAN+rVV10 relaxation in VASP, 6 runs (100 atoms): 361 to 3,372 s each on 16 vCPUs (AMD EPYC, Intel Xeon).", "r²SCAN response to a field in VASP, 3 runs (100 atoms): 2,629 to 3,681 s each on 16 vCPUs (AMD EPYC).", "r²SCAN+rVV10 force constants in VASP, 3 runs (100 atoms): 558 to 911 s each on 16 vCPUs (AMD EPYC, Intel Xeon).", "r²SCAN+rVV10 elastic constants in VASP, 6 runs (100 atoms): 747 to 1,100 s each on 16 vCPUs (AMD EPYC, Intel Xeon).", "HSE06 levels in VASP, 4 runs (100 atoms): 174 to 421 s each on 16 vCPUs (AMD EPYC).", "r²SCAN optical spectrum in VASP, 4 runs (100 atoms): 518 to 599 s each on 16 vCPUs (AMD EPYC).", "r²SCAN response to a field in VASP, with no result: 142 s on 16 vCPUs (AMD EPYC)."]}